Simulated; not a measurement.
{"formula": "ZrMo2O8", "space_group": "C2/c", "property": "infrared spectrum", "method": {"name": "r²SCAN, from the harmonic vibrations at Γ and the Born charges", "program": "dft", "known_error": "In our tests of r²SCAN on 200 measured infrared and Raman lines of 41 crystals, half of the frequencies were within 1.6% and nine in ten within 7%, soft ones worst, but no intensity was compared with a measurement."}, "notes": ["By symmetry, the optical modes are 16Ag + 17Bg, seen in Raman spectra alone; and 15Au + 15Bu, seen in infrared spectra alone.", "The lines are at their harmonic, transverse frequencies. Stability away from Γ wasn't calculated. Intensities are areas, averaged over directions and for a mole of the formula as it's written. A relative one has the largest as 100, and is null where symmetry forbids the line. Brackets give the direction of the field that is absorbed. Only the main shares of the kinetic energy are given. A line with no motion named may still stretch bonds.", "The remaining notes are on the crystal's structure and ground state.", "In a wide-gap oxide of Ti, V, Nb, Ta, Mo or W, the gap in r²SCAN is typically 0 to 15% below the measured edge of absorption, by our tests."], "values": {"infrared_active_lines": 30, "strongest_line_cm-1": 554, "its_intensity_km_per_mol": 2977, "total_intensity_km_per_mol": 12564, "highest_polar_longitudinal_frequency_cm-1": 1024, "lines": [{"frequency_cm-1": 66, "symmetry": "Ag", "relative_intensity": null, "raman_active": true, "kinetic_energy": "Mo 51%, O 49%"}, {"frequency_cm-1": 69, "symmetry": "Au (∥ b)", "relative_intensity": 0, "raman_active": false, "kinetic_energy": "Mo 51%, O 38%"}, {"frequency_cm-1": 78, "symmetry": "Bu (⊥ b)", "relative_intensity": 0, "raman_active": false, "kinetic_energy": "O 49%, Mo 43%"}, {"frequency_cm-1": 102, "symmetry": "Au (∥ b)", "relative_intensity": 0, "raman_active": false, "kinetic_energy": "O 59%, Mo 41%"}, {"frequency_cm-1": 110, "symmetry": "Bg", "relative_intensity": null, "raman_active": true, "kinetic_energy": "Mo 50%, O 42%"}, {"frequency_cm-1": 122, "symmetry": "Bg", "relative_intensity": null, "raman_active": true, "kinetic_energy": "Mo 55%, O 45%"}, {"frequency_cm-1": 135, "symmetry": "Ag", "relative_intensity": null, "raman_active": true, "kinetic_energy": "Zr 51%, O 39%"}, {"frequency_cm-1": 143, "symmetry": "Bu (⊥ b)", "relative_intensity": 0, "raman_active": false, "kinetic_energy": "O 58%, Mo 25%, Zr 17%"}, {"frequency_cm-1": 161, "symmetry": "Ag", "relative_intensity": null, "raman_active": true, "kinetic_energy": "O 65%, Mo 34%"}, {"frequency_cm-1": 162, "symmetry": "Bg", "relative_intensity": null, "raman_active": true, "kinetic_energy": "O 55%, Zr 28%, Mo 16%"}, {"frequency_cm-1": 163, "symmetry": "Bu (⊥ b)", "relative_intensity": 3, "raman_active": false, "kinetic_energy": "O 78%, Zr 20%"}, {"frequency_cm-1": 165, "symmetry": "Bg", "relative_intensity": null, "raman_active": true, "kinetic_energy": "O 50%, Zr 35%, Mo 15%"}, {"frequency_cm-1": 177, "symmetry": "Au (∥ b)", "relative_intensity": 0, "raman_active": false, "kinetic_energy": "O 71%, Mo 28%"}, {"frequency_cm-1": 179, "symmetry": "Bg", "relative_intensity": null, "raman_active": true, "kinetic_energy": "Zr 51%, O 36%"}, {"frequency_cm-1": 193, "symmetry": "Ag", "relative_intensity": null, "raman_active": true, "kinetic_energy": "O 45%, Zr 28%, Mo 26%"}, {"frequency_cm-1": 204, "symmetry": "Au (∥ b)", "relative_intensity": 10, "raman_active": false, "kinetic_energy": "O 68%, Zr 26%"}, {"frequency_cm-1": 209, "symmetry": "Bu (⊥ b)", "relative_intensity": 7, "raman_active": false, "kinetic_energy": "Zr 59%, O 28%"}, {"frequency_cm-1": 220, "symmetry": "Ag", "relative_intensity": null, "raman_active": true, "kinetic_energy": "O 75%, Mo 23%"}, {"frequency_cm-1": 229, "symmetry": "Bg", "relative_intensity": null, "raman_active": true, "kinetic_energy": "O 78%, Zr 15%"}, {"frequency_cm-1": 242, "symmetry": "Ag", "relative_intensity": null, "raman_active": true, "kinetic_energy": "O 73%, Mo 26%"}, {"frequency_cm-1": 253, "symmetry": "Au (∥ b)", "relative_intensity": 5, "raman_active": false, "kinetic_energy": "O 43%, Mo 30%, Zr 26%"}, {"frequency_cm-1": 259, "symmetry": "Ag", "relative_intensity": null, "raman_active": true, "kinetic_energy": "O 77%, Mo 21%"}, {"frequency_cm-1": 279, "symmetry": "Bg", "relative_intensity": null, "raman_active": true, "kinetic_energy": "O 49%, Zr 36%, Mo 15%"}, {"frequency_cm-1": 282, "symmetry": "Bu (⊥ b)", "relative_intensity": 53, "raman_active": false, "kinetic_energy": "O 52%, Zr 41%"}, {"frequency_cm-1": 301, "symmetry": "Bg", "relative_intensity": null, "raman_active": true, "kinetic_energy": "O 80%, Mo 18%"}, {"frequency_cm-1": 308, "symmetry": "Bu (⊥ b)", "relative_intensity": 2, "raman_active": false, "kinetic_energy": "O 78%, Mo 21%"}, {"frequency_cm-1": 314, "symmetry": "Au (∥ b)", "relative_intensity": 6, "raman_active": false, "kinetic_energy": "O 95%"}, {"frequency_cm-1": 326, "symmetry": "Ag", "relative_intensity": null, "raman_active": true, "kinetic_energy": "Mo 50%, O 41%"}, {"frequency_cm-1": 327, "symmetry": "Au (∥ b)", "relative_intensity": 1, "raman_active": false, "kinetic_energy": "O 91%"}, {"frequency_cm-1": 327, "symmetry": "Bu (⊥ b)", "relative_intensity": 0, "raman_active": false, "kinetic_energy": "O 87%"}, {"frequency_cm-1": 333, "symmetry": "Bg", "relative_intensity": null, "raman_active": true, "kinetic_energy": "O 69%, Mo 22%"}, {"frequency_cm-1": 345, "symmetry": "Bg", "relative_intensity": null, "raman_active": true, "kinetic_energy": "O 64%, Mo 28%"}, {"frequency_cm-1": 355, "symmetry": "Au (∥ b)", "relative_intensity": 9, "raman_active": false, "kinetic_energy": "O 85%"}, {"frequency_cm-1": 357, "symmetry": "Bu (⊥ b)", "relative_intensity": 5, "raman_active": false, "kinetic_energy": "O 90%"}, {"frequency_cm-1": 361, "symmetry": "Ag", "relative_intensity": null, "raman_active": true, "kinetic_energy": "O 86%"}, {"frequency_cm-1": 363, "symmetry": "Au (∥ b)", "relative_intensity": 18, "raman_active": false, "kinetic_energy": "O 86%"}, {"frequency_cm-1": 377, "symmetry": "Bg", "relative_intensity": null, "raman_active": true, "kinetic_energy": "O 94%"}, {"frequency_cm-1": 382, "symmetry": "Bu (⊥ b)", "relative_intensity": 2, "raman_active": false, "kinetic_energy": "O 94%"}, {"frequency_cm-1": 397, "symmetry": "Ag", "relative_intensity": null, "raman_active": true, "kinetic_energy": "O 96%"}, {"frequency_cm-1": 409, "symmetry": "Bu (⊥ b)", "relative_intensity": 15, "raman_active": false, "kinetic_energy": "O 90%"}, {"frequency_cm-1": 410, "symmetry": "Au (∥ b)", "relative_intensity": 2, "raman_active": false, "kinetic_energy": "O 96%"}, {"frequency_cm-1": 430, "symmetry": "Ag", "relative_intensity": null, "raman_active": true, "kinetic_energy": "O 89%"}, {"frequency_cm-1": 438, "symmetry": "Bg", "relative_intensity": null, "raman_active": true, "kinetic_energy": "O 83%"}, {"frequency_cm-1": 473, "symmetry": "Bu (⊥ b)", "relative_intensity": 11, "raman_active": false, "kinetic_energy": "O 92%"}, {"frequency_cm-1": 546, "symmetry": "Au (∥ b)", "relative_intensity": 6, "raman_active": false, "kinetic_energy": "O 84%, Mo 15%"}, {"frequency_cm-1": 554, "symmetry": "Bu (⊥ b)", "relative_intensity": 100, "raman_active": false, "kinetic_energy": "O 79%, Mo 20%", "motion": "stretches Mo–O"}, {"frequency_cm-1": 575, "symmetry": "Ag", "relative_intensity": null, "raman_active": true, "kinetic_energy": "O 99%"}, {"frequency_cm-1": 583, "symmetry": "Au (∥ b)", "relative_intensity": 31, "raman_active": false, "kinetic_energy": "O 79%, Mo 20%", "motion": "stretches Mo–O"}, {"frequency_cm-1": 590, "symmetry": "Bg", "relative_intensity": null, "raman_active": true, "kinetic_energy": "O 98%"}, {"frequency_cm-1": 698, "symmetry": "Bg", "relative_intensity": null, "raman_active": true, "kinetic_energy": "O 94%", "motion": "stretches Mo–O"}, {"frequency_cm-1": 707, "symmetry": "Ag", "relative_intensity": null, "raman_active": true, "kinetic_energy": "O 97%", "motion": "stretches Mo–O"}, {"frequency_cm-1": 707, "symmetry": "Bu (⊥ b)", "relative_intensity": 47, "raman_active": false, "kinetic_energy": "O 85%", "motion": "stretches Mo–O"}, {"frequency_cm-1": 724, "symmetry": "Ag", "relative_intensity": null, "raman_active": true, "kinetic_energy": "O 88%", "motion": "stretches Mo–O"}, {"frequency_cm-1": 738, "symmetry": "Bg", "relative_intensity": null, "raman_active": true, "kinetic_energy": "O 88%", "motion": "stretches Mo–O"}, {"frequency_cm-1": 763, "symmetry": "Au (∥ b)", "relative_intensity": 13, "raman_active": false, "kinetic_energy": "O 96%", "motion": "stretches Mo–O"}, {"frequency_cm-1": 821, "symmetry": "Bu (⊥ b)", "relative_intensity": 45, "raman_active": false, "kinetic_energy": "O 90%", "motion": "stretches Mo–O"}, {"frequency_cm-1": 827, "symmetry": "Bg", "relative_intensity": null, "raman_active": true, "kinetic_energy": "O 88%", "motion": "stretches Mo–O"}, {"frequency_cm-1": 848, "symmetry": "Au (∥ b)", "relative_intensity": 1, "raman_active": false, "kinetic_energy": "O 90%", "motion": "stretches Mo–O"}, {"frequency_cm-1": 880, "symmetry": "Ag", "relative_intensity": null, "raman_active": true, "kinetic_energy": "O 93%", "motion": "stretches Mo–O"}, {"frequency_cm-1": 982, "symmetry": "Au (∥ b)", "relative_intensity": 24, "raman_active": false, "kinetic_energy": "O 88%", "motion": "stretches Mo–O"}, {"frequency_cm-1": 1004, "symmetry": "Ag", "relative_intensity": null, "raman_active": true, "kinetic_energy": "O 88%", "motion": "stretches Mo–O"}, {"frequency_cm-1": 1010, "symmetry": "Bu (⊥ b)", "relative_intensity": 3, "raman_active": false, "kinetic_energy": "O 86%", "motion": "stretches Mo–O"}, {"frequency_cm-1": 1026, "symmetry": "Bg", "relative_intensity": null, "raman_active": true, "kinetic_energy": "O 86%", "motion": "stretches Mo–O"}]}, "structure": {"cell": {"a": 11.479, "b": 7.92, "c": 7.48, "beta": 122.27}, "sites": [["Zr", "4e", 0, 0.0198, 0.25], ["Mo", "8f", 0.2171, 0.2782, 0.7584], ["O", "8f", 0.0938, 0.1135, 0.5805], ["O", "8f", 0.1323, 0.4619, 0.6656], ["O", "8f", 0.1465, 0.2035, 0.2871], ["O", "8f", 0.1537, 0.1645, 0.9384]], "relaxed_in": "r²SCAN", "starting_structure": "a measured one from the Crystallography Open Database"}, "ground_state": {"method": "r²SCAN", "program": "dft", "energy_above_hull_meV_per_atom": 0, "magnetic_order": "none"}, "notes_on_the_results": {"notes": ["The Born charges, as means over directions and each element's atoms, are 6.40 for Zr, 5.03 for Mo and −2.06 for O."]}, "run_times": {"this_property": ["r²SCAN DFPT Γ-point phonons, permittivity and Born charges with their ground state (22 atoms, 36 k-points, 36-point k-mesh for the density and further k-points of its own for the field's response): 46 s on 16 vCPUs (AMD EPYC)."]}}